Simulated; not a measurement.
{"formula": "La2RuCuZn", "space_group": "P2_1/m", "property": "orbital make-up of the electronic states", "method": {"name": "r²SCAN, with Löwdin's projections of the states", "program": "our DFT code", "known_error": "In our tests on 61 crystals, our DFT code and VASP agreed within 0.05 eV on a centre and 1 point on a share nine times in ten, but another choice of orbitals often changes a share by 10 to 60% of itself, and typically moves a centre by 0.1 eV, or by 0.3 for an early metal's d and 0.7 for a metal's p."}, "notes": ["Our DFT code projects the states on free atoms' orbitals, made orthogonal by Löwdin's method, and our own script averages over energy, so counts and shares are approximate.", "A shell's centre is the mean energy of the middle 80% of its filled states, over all its element's atoms, and its marks are the means around their 10% and 90% points. Its count includes its share of the bonds, so a formally empty shell has one too.", "In our tests against measurement (in arXiv:1505.05245 and arXiv:2007.11150), r²SCAN put the d states of Zn and Cd 1.6 to 3.2 eV too high.", "Energies are from the Fermi level, and states are counted down to −12 eV, or −17 for La 5d and Zn 3d. A shell may have gaps between its marks, so its centre is a mean and needn't be a level. Weight in a distant band can pull a mark far out, and the centre too.", "Densities of states are of both spins, and are converged to about 5%, except beside narrow peaks and in dips. Those at the Fermi level are averaged over about 0.1 eV, so beside a steep edge they take in its tail.", "The rest of the states lies in shells that aren't named, such as most elements' outer s, or in no orbital, as between the atoms. Most metals' empty p shells aren't projected on, so their neighbours' counts and shares take in part of that weight.", "The d shell of La is wide enough to take in part of the neighbours' states, so its weight in the filled states and at the Fermi level can be too high.", "The f shell of La is empty in the free atom, so its count is mixed in from other states, and its weight in the filled states and at the Fermi level depends much on the projection."], "structure": {"cell": {"a": 6.953, "b": 4.266, "c": 7.947, "beta": 105.58}, "sites": [["La", "2e", 0.1243, 0.25, 0.3348], ["La", "2e", 0.2839, 0.25, 0.9407], ["Ru", "2e", 0.8479, 0.25, 0.9006], ["Cu", "2e", 0.5403, 0.25, 0.6376], ["Zn", "2e", 0.6273, 0.25, 0.3511]], "relaxed_in": "r²SCAN", "starting_structure": "a calculated one from the Alexandria database"}, "values": {"filled_shells": {"La 5d": {"electrons_per_atom": 2.3, "centre_eV": -2.0, "lower_mark_eV": -4.3, "upper_mark_eV": -0.4}, "La 4f": {"electrons_per_atom": 0.2, "centre_eV": -1.62, "lower_mark_eV": -3.2, "upper_mark_eV": -0.4}, "Ru 4d": {"electrons_per_atom": 7.4, "centre_eV": -2.01, "lower_mark_eV": -3.3, "upper_mark_eV": -0.9}, "Cu 3d": {"electrons_per_atom": 9.7, "centre_eV": -3.17, "lower_mark_eV": -3.8, "upper_mark_eV": -2.2}, "Zn 3d": {"electrons_per_atom": 10.0, "centre_eV": -7.4, "lower_mark_eV": -7.5, "upper_mark_eV": -7.3}}, "states_at_the_fermi_level_per_eV_per_atom": 0.66, "mean_states_per_eV_per_atom_in_ranges_from_the_fermi_level": {"−1.5 to 0 eV": 0.73, "−0.3 to 0 eV": 0.52, "0 to 0.3 eV": 0.75, "0 to 1.5 eV": 0.79}, "shares_at_the_fermi_level_percent": {"La 5d": 49, "Ru 4d": 14, "La 4f": 5, "Cu 3d": 3, "the rest": 28}, "states_at_the_fermi_level_per_eV_per_atom_of_its_element": {"La 5d": 0.82, "La 4f": 0.078, "Ru 4d": 0.46, "Cu 3d": 0.11, "Zn 3d": 0.008}}, "ground_state": {"method": "r²SCAN", "program": "our DFT code", "energy_above_hull_meV_per_atom": 93, "magnetic_order": "none"}, "notes_on_the_results": {"notes": ["Within 1.5 eV of the Fermi level the density of states, per eV and atom and averaged over about 0.1 eV, is highest (1.34) at the lower end of that range. Within 1.5 eV of the Fermi level it is lowest (0.38) at −0.30 eV."]}, "run_times": {"this_property": ["Our DFT code, r²SCAN single point with density of states (10 atoms, 240 k-points, 1,440-point k-mesh for the density of states): 41 s on 16 vCPUs (AMD EPYC)."]}}